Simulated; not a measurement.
{"formula": "Sr5Ni2", "space_group": "C2/c", "property": "relaxed structure and formation energy", "method": {"name": "r²SCAN", "program": "dft", "known_error": "On alloys and other crystals with few anions or none in our tests, it missed measured formation enthalpies by 0.05 eV per atom and volumes by 1.5% on average. Its competing phases and elements may have used any of our builds. Put on one zero, their energies agreed within 0.13 meV per atom in nine of ten, but about one magnetic run in fifty ended in another state."}, "notes": ["A learned potential took the relaxation's first steps, and DFT finished it. No distortion of lower symmetry was looked for, except any that an order of spins or orbitals brings, so the crystal may be unstable against one.", "The hull is built from a list of measured and predicted phases of these elements, in the same method. Most of those were relaxed by a learned potential and then loosely by DFT, which in a few left the potential's cell as it was.", "In our tests the cohesive energies of 22 transition metals missed by 0.4 eV per atom on average, and a compound carries its elements' errors in proportion.", "The states at the Fermi level are averaged over about 0.1 eV.", "A label such as Sr1 counts that element's sites, in the structure's order.", "Our list of phases has no other structure of this formula, so none was compared."], "structure": {"cell": {"a": 17.774, "b": 7.12, "c": 7.967, "beta": 96.6}, "sites": [["Sr", "4e", 0, 0.0619, 0.25], ["Sr", "8f", 0.0934, 0.4102, 0.9108], ["Sr", "8f", 0.2118, 0.0762, 0.3232], ["Ni", "8f", 0.1137, 0.2129, 0.5861]], "relaxed_in": "r²SCAN", "before_relaxation": {"source": "a guess, made by putting other elements into a known structure and scaling its cell", "space_group": "C2/c", "cell": {"a": 17.196, "b": 6.945, "c": 8.025, "beta": 97.34}, "sites": [["Sr", "4e", 0, 0.0766, 0.25], ["Sr", "8f", 0.0909, 0.3918, 0.9176], ["Sr", "8f", 0.2168, 0.0801, 0.3204], ["Ni", "8f", 0.1106, 0.2085, 0.5818]]}}, "values": {"formation_energy_eV_per_atom": 0.092, "energy_above_hull_meV_per_atom": 115, "cohesive_energy_eV_per_atom": 2.52, "band_gap_eV": 0.0, "states_at_fermi_level_per_eV_per_atom": 0.6, "unenhanced_sommerfeld_coefficient_mJ_per_K2_per_mol_of_atoms": 1.42, "density_g_per_cm3": 3.68, "volume_Å3_per_atom": 35.77, "magnetic_order": "none", "dimensions_of_bonding": 3, "is_polar": false, "nearest_neighbours_Å": {"Sr–Ni": 3.0}, "neighbours": {"Sr1": "4 Ni (2 at 3.20 and 2 at 3.34 Å) and 10 Sr at 3.74 to 4.25 Å", "Sr2": "2 Ni at 3.00 and 3.03 Å (142° apart) and 12 Sr at 3.90 to 4.39 Å [1 more Ni at 3.94 Å]", "Sr3": "3 Ni (1 at 3.03, 1 at 3.18 and 1 at 3.45 Å) and 2 Sr at 3.74 and 3.88 Å", "Ni": "7 Sr at 3.00 to 3.45 Å"}, "lowest_mixture_of_other_formulas": [{"formula": "Sr", "share_of_atoms": 0.524}, {"formula": "Sr2Ni3", "space_group": "P-3m1", "share_of_atoms": 0.476, "formation_energy_eV_per_atom": -0.048, "structure_is_from": "OQMD"}], "energy_above_that_mixture_meV_per_atom": 115}, "notes_on_the_results": {"notes": ["The formation energy is relative to fcc Sr (ferromagnetic in r²SCAN, unlike the real metal; the moments lower that metal by about 8 meV per Sr atom) and ferromagnetic fcc Ni.", "No lower state came from starting with parallel spins."]}, "run_times": {"relaxation_and_ground_state": ["The learned potential PET-OMat, first guess at the structure, which DFT may not use (14 atoms): 7 s on 4 vCPUs (Intel Xeon).", "r²SCAN single point, 2 runs (14 atoms): 15 s (72 k-points, light settings) and 69 s (24 k-points, spin-polarised) on 4 vCPUs (AMD EPYC).", "r²SCAN single point, 2 runs (14 atoms, 72 k-points, spin-polarised, light settings): 18 to 21 s each on 16 vCPUs (AMD EPYC).", "r²SCAN relaxation, 3 runs (14 atoms): from 20 s (100 k-points, 4 steps) to 22 s (192 k-points, 3 steps) on 16 vCPUs (AMD EPYC), summing to 63 s.", "r²SCAN single point with band energies (14 atoms, 100 k-points, bands at 139 k-points): 33 s on 16 vCPUs (AMD EPYC).", "Together these used 42 vCPU-minutes."]}}